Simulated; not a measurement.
{"formula": "AgGaCl5", "space_group": "C2/c", "property": "orbital make-up of the electronic states", "method": {"name": "r²SCAN+rVV10, with Löwdin's projections of the states", "program": "our DFT code", "known_error": "In our tests on 61 crystals, our DFT code and VASP agreed within 0.05 eV on a centre and 1 point on a share nine times in ten, but another choice of orbitals often changes a share by 10 to 60% of itself, and typically moves a centre by 0.1 eV, or by 0.3 for an early metal's d and 0.7 for a metal's p."}, "notes": ["Our DFT code projects the states on free atoms' orbitals, made orthogonal by Löwdin's method, and our own script averages over energy, so counts and shares are approximate.", "A shell's centre is the mean energy of the middle 80% of its filled states, over all its element's atoms, and its marks are the means around their 10% and 90% points. Its count includes its share of the bonds, so a formally empty shell has one too.", "Energies are from the valence-band top, and states are counted down to −12 eV, or −17 for Ga 4s, Ga 4p and Cl 3p. A shell may have gaps between its marks, so its centre is a mean and needn't be a level. Weight in a distant band can pull a mark far out, and the centre too.", "The shares of the highest filled and the lowest empty state are means over any states that are degenerate with them. Those within 0.3 eV can differ, since a flatter band nearby can outweigh that state.", "The rest of the states lies in shells that aren't named, such as most elements' outer s, or in no orbital, as between the atoms. Most metals' empty p shells aren't projected on, so their neighbours' counts and shares take in part of that weight.", "The remaining notes are on the crystal's structure and ground state.", "r²SCAN+rVV10 can choose the wrong magnetic order, or give one to a crystal that really has none."], "caution": "The crystal's structure or ground state is in some doubt; see the notes after the results.", "structure": {"cell": {"a": 9.111, "b": 10.122, "c": 8.675, "beta": 111.23}, "sites": [["Ag", "4a", 0, 0, 0], ["Ga", "4e", 0, 0.3286, 0.25], ["Cl", "4e", 0, 0.8942, 0.25], ["Cl", "8f", 0.1415, 0.2025, 0.1466], ["Cl", "8f", 0.1669, 0.4391, 0.4493]], "relaxed_in": "r²SCAN+rVV10", "starting_structure": "a calculated one from the Alexandria database"}, "values": {"filled_shells": {"Ag 4d": {"electrons_per_atom": 9.5, "centre_eV": -3.16, "lower_mark_eV": -4.6, "upper_mark_eV": -1.2}, "Ga 4s": {"electrons_per_atom": 0.9, "centre_eV": -8.43, "lower_mark_eV": -15.3, "upper_mark_eV": -5.1}, "Ga 4p": {"electrons_per_atom": 1.5, "centre_eV": null, "lower_mark_eV": null, "upper_mark_eV": -2.2}, "Cl 3p": {"electrons_per_atom": 5.4, "centre_eV": -2.14, "lower_mark_eV": -4.6, "upper_mark_eV": -0.8}}, "shares_within_0.3_eV_of_the_valence_band_top_percent": {"Cl 3p": 70, "Ag 4d": 28, "the rest": 2}, "shares_within_0.3_eV_of_the_conduction_band_bottom_percent": {"Cl 3p": 61, "Ag 4d": 34, "Ga 4p": 1, "the rest": 3}, "shares_of_the_highest_filled_state_percent": {"Cl 3p": 70, "Ag 4d": 27, "the rest": 2}, "shares_of_the_lowest_empty_state_percent": {"Cl 3p": 61, "Ag 4d": 36, "the rest": 3}}, "ground_state": {"method": "r²SCAN+rVV10", "program": "our DFT code", "energy_above_hull_meV_per_atom": 13, "magnetic_order": "antiferromagnetic"}, "notes_on_the_results": {"notes": ["Part of Ga 4p lies far down, among the s bands, which pull its lower mark down to −15.3 eV, and can pull its centre too, which comes out at −7.52 eV, so neither is given as a value.", "The remaining notes are on the crystal's structure and ground state.", "In r²SCAN+rVV10, a gap as narrow as this crystal's is often half the real one, or less."]}, "run_times": {"this_property": ["Our DFT code, r²SCAN+rVV10 single point with density of states (28 atoms, 48 k-points, 294-point k-mesh for the density of states, spin-polarised): 3.5 min on 16 vCPUs (AMD EPYC)."]}}